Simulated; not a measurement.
{"formula": "RbTl2Br4", "space_group": "P2/m", "property": "Bader charges", "method": {"name": "r²SCAN+rVV10, with Bader's analysis of the density", "program": "our DFT code", "known_error": "In our tests on over 100 crystals, our DFT code's and VASP's mean charges of an element differed by 0.01 e in the median, and by about 0.3 e at most, in perchlorates, where our DFT code's match a calculation with all the electrons."}, "notes": ["Sites are numbered by element in the order of the structure's list, and are given only where an element's atoms differ by 0.05 e or more.", "A Bader charge is not an oxidation state: in a salt it's usually smaller, and in an alloy it also counts how the atoms share the space.", "Our own script averages the atoms' charges, and gives any maximum of the density on a bond between two like atoms of a non-metal or metalloid to those atoms.", "The values leave out spin–orbit coupling.", "The remaining notes are on the crystal's structure and ground state.", "r²SCAN+rVV10 can choose the wrong magnetic order, or give one to a crystal that really has none."], "caution": "The crystal's structure or ground state is in some doubt; see the notes after the results.", "values": {"mean_charges_e": {"Rb": 0.85, "Tl": 0.79, "Br": -0.61}, "charges_of_unlike_sites_e": {"Tl1": 0.89, "Tl2": 0.69, "Br1": -0.56, "Br2": -0.65}, "mean_basin_volumes_Å3": {"Rb": 29.0, "Tl": 29.5, "Br": 40.6}}, "structure": {"cell": {"a": 7.946, "b": 4.64, "c": 8.414, "beta": 108.52}, "sites": [["Rb", "1a", 0, 0, 0], ["Tl", "1f", 0, 0.5, 0.5], ["Tl", "1g", 0.5, 0, 0.5], ["Br", "2m", 0.2026, 0, 0.6978], ["Br", "2n", 0.2299, 0.5, 0.2791]], "relaxed_in": "r²SCAN+rVV10", "starting_structure": "a calculated one from the Alexandria database"}, "ground_state": {"method": "r²SCAN+rVV10", "program": "our DFT code", "energy_above_hull_meV_per_atom": 121, "magnetic_order": "antiferromagnetic"}, "notes_on_the_results": {"notes": ["The basins leave out 15% of the cell, where the density is under 0.001 electrons per bohr³.", "The remaining notes are on the crystal's structure and ground state.", "In r²SCAN+rVV10, a gap as narrow as this crystal's is often half the real one, or less.", "By the formula's charges, its Tl has a partly filled s shell, so in the real crystal those ions may split into two valences, and have no moments. In our tests the lowest forms of BaBiO₃, SrBiO₃ and BiO₂ had two Bi sites and no moments."]}, "run_times": {"this_property": ["Our DFT code, r²SCAN+rVV10 single point with Bader charges (14 atoms, 4×4×4 k-mesh, spin-polarised): 41 s on 16 vCPUs (Intel Xeon)."]}}